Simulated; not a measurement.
{"step": "SiF3I* → SiF3* + I*", "face": "Mo₃Si(110)", "about": "Part of a network of reactions for the thermal atomic layer deposition of Mo3Si on itself. The slab was cut from the crystal at rev-vdW-DF2's lattice (a = 4.891 Å), and is 6.7 Å thick, with its lowest 44% of atoms held and Si outermost. In rev-vdW-DF2 it had the lowest surface energy of 15 endings of 5 low-index faces that aren't polar, each in its smallest cell, at chemical potentials midway between those of the film's equilibria with its two neighbouring solids. In rev-vdW-DF2's tests of this slab with Cl, CO and an adatom, a finer k-mesh than the energies' moved an energy of adsorption by up to 0.008 eV (0.5%), a wider cell (where the site was the same) by 0.005 eV (0.3%), and more held layers by 0.05 eV (3.1%), where the percentages are of those energies' mean size.", "method": "Plane-wave PAW DFT in our DFT code. rev-vdW-DF2 made the structures and vibrations, from starts that learned potentials proposed, and r²SCAN+rVV10, optB88-vdW and RPBE are single points on those structures. optB88-vdW is close kin to rev-vdW-DF2, so their agreement shows little, and RPBE has no dispersion, so it binds large fragments too weakly. A star marks what is adsorbed. Each fragment is alone in its cell on a clean face, where a film that grows is crowded and rough. Energies are electronic, with no zero-point energy unless they say so. The slab is Mo48Si24, with its lowest 32 atoms held, in a cell of 1.35 nm² by 25 Å, with a dipole correction. Its k-mesh is 2×2 shifted for structures and 3×3 shifted for energies, which are extrapolated from a Gaussian smearing of 0.2 eV. Each energy had a search for lower electronic states. rev-vdW-DF2's also tested for a magnet, and the other methods have spin only where it found one. Wavenumbers are with the slab held still, so by the reduced mass the stretch of a bond to one of its atoms is too low, by up to about half where that atom is much the lighter. Reactants and products are each at their lowest found, and apart, from runs that aren't among those timed here. For a metal complex that any cycle doses, a whole silane, H2, O2, O3 and N2O, that is only among the forms in which it lands from the gas. Free molecules and solids were relaxed in rev-vdW-DF2 too, in cells and meshes of their own, and each method has one cutoff for them and the slab. Atoms count as bonded within 1.22 times the sum of their covalent radii plus 0.1 Å, and hollows of different stacking aren't told apart.", "search": "The learned potential PET-MAD began 18 scans and 40 guesses with the bonds half made, and refined the lowest, which it also tried at 24 other places. Another learned potential climbed from 32 copies of the lowest tops. DFT tried 2 of the lowest paths, and a lower one may exist. Moves between sites and conformers are taken to be faster than the step. One calculator jumped between all these structures, which is the likely cause of any warning on its trajectory's energy.", "known_errors": ["Against 15 barriers of small molecules on Ru, Rh, Ir and NiAl, derived from measurements (three are those of functionals that match molecular beams, one of them RPBE), the mean absolute error was 0.41 eV (46% of the mean size) in rev-vdW-DF2, 0.50 (55%) in r²SCAN+rVV10, 0.35 (39%) in optB88-vdW and 0.16 (18%) in RPBE. On average rev-vdW-DF2 put the 7 from the gas 0.56 eV (77%) too low, the 5 splittings on the surface 0.29 eV (31%) too low and the 3 recombinations 0.28 eV (22%) too high. In rev-vdW-DF2, 29 differences between them of over 0.2 eV (0.87 on average) were 58% off, and 86% had the right sign. So rev-vdW-DF2 missed our pass mark (0.2 eV and 25%, with differences under 50% off and 85% right in sign). RPBE met it. Trends between faces are barely tested. No measured case had a halogen, a precursor or a large ligand, or was on Mo or a silicide.", "A random 162 steps were searched again on PET-MAD alone, about three times as hard and from another seed. In rev-vdW-DF2 its top was over 0.1 eV lower (about 14% of a typical barrier) in 24, and that much higher in 11. Only 10 of the lower ones were converged saddles that lead to the products, and those were at most 0.5 eV lower.", "As a test of the program alone, VASP made r²SCAN+rVV10 single points on the same structures for 1099 steps of smaller fragments without spin. Its barriers differed from our DFT code's by a mean 0.004 eV (0.6% of their mean size), and by at most 0.03."], "outcome": "The top is a saddle that was converged on DFT's forces, with a negative curvature along its mode. DFT relaxations from its two sides gave the structures before and after it. Those could stop at 0.05 eV/Å, so either may be a shelf and no true minimum.", "top_above_the_reactants_eV": {"rev-vdW-DF2": 0.17, "r²SCAN+rVV10": 0.23, "optB88-vdW": 0.18, "RPBE": 0.27, "range": "0.10 eV, 47% of their mean size (0.06 eV without RPBE)"}, "top_above_the_free_molecule_eV": {"rev-vdW-DF2": -0.33, "r²SCAN+rVV10": -0.3, "optB88-vdW": -0.37, "RPBE": 0.45, "range": "0.82 eV, 226% of their mean size (0.07 eV without RPBE)", "signs": "differ, but only by RPBE's"}, "reaction_energy_eV": {"rev-vdW-DF2": -1.11, "r²SCAN+rVV10": -1.02, "optB88-vdW": -1.12, "RPBE": -0.96, "range": "0.16 eV, 15% of their mean size (0.10 eV without RPBE)", "signs": "agree"}, "rates": {"about": "By transition-state theory, at kT/h over the highest in free energy of the top and the two sides, with no tunnelling, diffusion or count of equivalent paths. Where two fragments meet, a constant is per site, and is to be multiplied by both coverages. The adsorbate's atoms vibrate harmonically on a rigid slab, with imaginary modes and those under 50 cm⁻¹ raised to that, which understates the entropy of what is loosely bound.", "°C": [200, 300, 400], "forward": {"rev-vdW-DF2_zero_point_change_to_the_top_eV": -0.02, "rev-vdW-DF2_prefactor_over_the_top_at_300_°C_per_s": "1.6e+12", "log10_rate_constant_per_s": {"rev-vdW-DF2": [10.6, 10.9, 11.1], "r²SCAN+rVV10": [9.9, 10.4, 10.6], "optB88-vdW": [10.5, 10.8, 11.0], "RPBE": [9.5, 10.0, 10.4], "range": [1.1, 0.9, 0.7], "range_without_RPBE": [0.7, 0.5, 0.5]}}, "backward": {"rev-vdW-DF2_zero_point_change_to_the_top_eV": 0.0, "rev-vdW-DF2_prefactor_over_the_top_at_300_°C_per_s": "1.9e+12", "log10_rate_constant_per_s": {"rev-vdW-DF2": [-1.3, 1.0, 2.7], "r²SCAN+rVV10": [-1.1, 1.3, 2.9], "optB88-vdW": [-1.6, 0.9, 2.6], "RPBE": [-0.8, 1.5, 3.1], "range": [0.8, 0.6, 0.5], "range_without_RPBE": [0.5, 0.4, 0.3]}}, "from_the_gas": {"about": "Of an ideal gas that is trapped at every collision, and then either leaves or takes this step, on 15 sites a nm².", "collisions_per_site_and_s_at_10_Pa": [5500.0, 5000.0, 4600.0], "log10_chance_per_collision": {"rev-vdW-DF2": [-0.9, -1.3, -1.6], "r²SCAN+rVV10": [-1.2, -1.5, -1.8], "optB88-vdW": [-0.5, -1.0, -1.3], "RPBE": [-9.1, -8.1, -7.4], "range": [8.6, 7.1, 6.1], "range_without_RPBE": [0.7, 0.5, 0.5]}}}, "in_rev-vdW-DF2": {"apart": {"SiF3I*": "I to 1 Mo", "SiF3*": "Si to 1 Mo", "I*": "I to 1 Mo and 1 Si"}, "along_the_path": {"before": {"eV_against_the_top_on_the_structures_mesh": -0.14, "parting_Si2–I5_Å": 2.46, "bonded": "I to 1 Mo"}, "top": {"eV_against_the_top_on_the_structures_mesh": 0.0, "parting_Si2–I5_Å": 2.57, "bonded": "I to 1 Mo"}, "after": {"eV_against_the_top_on_the_structures_mesh": -0.97, "parting_Si2–I5_Å": 4.1, "bonded": "Si to 1 Si; I to 1 Mo and 1 Si"}}, "at_the_top": {"bonds_to_the_slab_Å": {"I5–Mo(s)": [2.89]}, "own_bonds_Å": {"F1–Si2": 1.6, "Si2–F3": 1.6, "Si2–F4": 1.6, "Si2–I5": 2.57}, "bader_charge_e": -0.16, "bader_charges_e": {"F1": -0.84, "Si2": 2.7, "F3": -0.86, "F4": -0.86, "I5": -0.29}, "work_function_eV": {"clean": 4.7, "with_it": 5.02}, "d_band_centre_of_the_bonded_atoms_when_clean_eV": -0.28, "largest_move_of_a_slab_atom_Å": 0.12, "wavenumbers_cm-1": "80i 18 33 46 58 86 121 146 175 244 325 404 763 863 911", "structure_Å": "F1 0.00 0.00 4.53; Si2 0.33 -0.07 2.96; F3 1.91 0.18 2.93; F4 -0.05 -1.57 2.58; I5 -1.38 1.75 2.35; Mo(s) -1.06 2.13 -0.50"}}, "notes": ["SiF3I* is taken as it lands from the gas, with no full bond from its Si to the slab. A form with one may be much lower, and may be the one in which it lands on another face.", "In RPBE the reactant lies above the free molecule at this structure, so that method's rates here mean little."], "run_times": ["a search for a fragment's poses with the learned potential PET-MAD (77 atoms): 418 s on 16 vCPUs (AMD EPYC).", "a search for a step's saddles with the learned potential PET-MAD (77 atoms): 1,067 s on 16 vCPUs (AMD EPYC).", "rev-vdW-DF2 search for a saddle and its ends in our DFT code, with the learned potential PET-MAD choosing the steps (77 atoms): 542 s on 16 vCPUs (AMD EPYC).", "rev-vdW-DF2 relaxation of a slab in our DFT code (72 atoms): 31 s on 16 vCPUs (AMD EPYC).", "rev-vdW-DF2 single point on a slab in our DFT code, with a search for lower electronic states, 3 runs (72 to 77 atoms): 15 to 304 s each on 16 vCPUs (AMD EPYC).", "r²SCAN+rVV10 single point on a slab in our DFT code, with a search for lower electronic states, 2 runs (72 to 77 atoms): 108 to 186 s each on 16 vCPUs (AMD EPYC).", "optB88-vdW single point on a slab in our DFT code, with a search for lower electronic states, 2 runs (72 to 77 atoms): 43 to 51 s each on 16 vCPUs (AMD EPYC).", "RPBE single point on a slab in our DFT code, with a search for lower electronic states, 2 runs (72 to 77 atoms): 35 to 58 s each on 16 vCPUs (AMD EPYC, Intel Xeon).", "searches for saddles and their ends with a learned potential, and not DFT (77 atoms): 6 s on one shared H100.", "rev-vdW-DF2 force constants of an adsorbate by finite differences in our DFT code (77 atoms): 613 s on 16 vCPUs (Intel Xeon)."]}